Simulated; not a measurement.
{"material": "amorphous Si₆₉Ti₁₃B₁₁Al₇ oxide", "nominal_atomic_percent": {"Al": 2.41, "B": 3.78, "O": 65.64, "Si": 23.71, "Ti": 4.47}, "how_its_cells_were_made": "The learned potential PET-MAD-S 1.6 cooled 6 melts of about 100 atoms (starting temperature 4100 to 4500 K) at 110 to 120 K/ps, with its pressure corrected to DFT's, to 45% of their starting temperature, and then to 300 K in a few ps. VASP, in r²SCAN+rVV10 without spin, then relaxed each glass's atoms and volume at 0 K. Springs kept the hot anions from pairing. So fast a quench leaves more disorder than a real glass has, and the composition may really crystallise or unmix.", "cell": "Number 3 of 6. One cell's values scatter about the glass's.", "atoms_in_the_cell": {"Al": 2, "B": 4, "O": 67, "Si": 24, "Ti": 5}, "structure": {"method": "A learned potential's quench, last relaxed in r²SCAN+rVV10 by our DFT code.", "cubic_cell_side_angstrom": 11.139, "positions_angstrom": {"Al": [[1.34, 6.59, 7.9], [1.32, 4.58, 10.31]], "B": [[5.29, 6.27, 3.07], [1.0, 7.28, 3.44], [5.43, 2.74, 10.8], [10.53, 5.63, 6.1]], "O": [[8.59, 1.98, 4.7], [8.29, 6.8, 3.13], [2.44, 5.5, 6.88], [5.99, 0.02, 2.88], [10.81, 7.21, 3.29], [8.86, 2.19, 10.12], [7.87, 1.75, 7.21], [6.33, 10.74, 8.57], [0.14, 2.06, 1.38], [3.41, 7.28, 0.38], [11.13, 4.44, 5.74], [5.32, 8.92, 4.21], [3.92, 6.37, 3.2], [10.99, 6.44, 7.07], [9.08, 4.09, 8.19], [5.44, 8.94, 6.95], [1.62, 6.75, 4.56], [4.49, 6.26, 9.16], [6.59, 2.39, 0.31], [7.33, 9.07, 2.42], [5.24, 4.08, 10.5], [4.29, 7.0, 5.7], [9.96, 0.44, 3.03], [9.89, 11.02, 5.59], [2.21, 8.24, 7.96], [0.4, 10.65, 9.5], [3.68, 10.57, 7.88], [10.83, 1.58, 7.96], [10.85, 4.12, 2.99], [9.4, 8.5, 4.99], [6.05, 5.58, 3.95], [3.51, 1.5, 4.68], [1.73, 6.32, 9.64], [3.55, 9.77, 1.74], [1.3, 11.03, 2.29], [3.73, 1.22, 2.21], [2.35, 2.83, 6.59], [4.52, 1.81, 10.39], [1.77, 7.87, 2.5], [7.91, 4.54, 10.58], [10.29, 10.81, 0.63], [8.75, 6.5, 9.21], [9.45, 5.96, 5.3], [7.5, 10.2, 4.84], [1.99, 3.83, 4.25], [4.23, 4.13, 5.17], [6.58, 4.95, 8.39], [4.02, 3.91, 8.21], [2.46, 0.53, 0.1], [6.88, 3.71, 5.61], [6.02, 1.32, 5.24], [9.96, 8.63, 10.32], [8.93, 10.86, 9.42], [11.14, 4.5, 0.32], [5.85, 7.0, 2.05], [1.28, 10.74, 7.13], [8.05, 7.32, 0.54], [8.41, 9.59, 7.22], [8.97, 3.25, 1.41], [7.47, 8.7, 9.53], [2.41, 3.31, 10.85], [3.11, 9.31, 5.69], [0.07, 2.06, 4.67], [1.21, 4.11, 8.61], [2.15, 1.46, 8.95], [5.65, 3.11, 3.24], [4.53, 8.9, 9.53]], "Si": [[2.5, 9.7, 7.16], [4.58, 8.6, 5.63], [5.1, 4.77, 9.06], [0.9, 0.59, 8.38], [5.04, 9.81, 8.3], [8.08, 5.04, 9.05], [7.32, 2.12, 5.72], [7.78, 10.02, 8.64], [6.55, 9.87, 3.6], [8.82, 9.82, 5.68], [3.03, 2.91, 5.15], [0.34, 3.63, 4.39], [11.02, 0.52, 1.81], [10.19, 10.25, 10.28], [2.48, 4.01, 7.67], [8.58, 7.75, 10.21], [8.05, 3.07, 0.09], [9.47, 7.11, 4.2], [5.8, 4.09, 4.51], [9.91, 1.09, 4.51], [2.87, 1.85, 10.38], [7.43, 7.53, 1.99], [10.58, 3.53, 1.48], [2.79, 0.09, 1.62]], "Ti": [[3.09, 5.87, 5.05], [5.03, 1.41, 3.55], [3.37, 7.49, 9.73], [3.48, 7.99, 1.98], [9.21, 2.28, 8.36]]}}, "density": {"method": "The volume that VASP's r²SCAN+rVV10 gave after the learned potential's quench.", "known_error": "It was 4% from the measured density (root mean square) in 45 oxide glasses and dense films.", "g_per_cm3": 2.5}, "thermal_conductivity": {"method": "Calculated by the harmonic theory of Allen and Feldman, in r²SCAN+rVV10 without spin, by our plane-wave PAW DFT code. That relaxed the cell's atoms again at its volume, to 0.003 eV/Å, and found its force constants by perturbation theory, at 500 eV and Γ. They were interpolated to 4×4×4 wavevectors, with the long-ranged forces of the Born charges. A mode's diffusivity sums its couplings to the others by the heat flux, and we gave that sum's delta function a Gaussian's standard deviation of 1.5 meV, which is four spacings of the lower half of the modes. The modes have Bose–Einstein statistics, and the structure is frozen at every temperature. Anharmonicity, the long free paths of sound waves, any electrons' heat and a film's interfaces are left out.", "known_error": "It usually reads low, and it failed its check on films. For about 55 bulk oxide glasses at room temperature, it gave a median 0.8 of the measured value, and 0.65 to 1.1 for eight in ten. About a quarter of those were measured as diffusivities, which we multiplied by our own heat capacities. For 19 oxide and nitride films the median was 0.8 too, but that range was 0.5 to 1.6, and it predicted the changes between one laboratory's films no better than assuming none. In–Zn and In–Ga–Zn oxides read 0.45 to 0.75, and no oxide of Hf or Zr could be checked. Other temperatures are nearly unchecked, and the cold values can be much lower still, as Si₃N₄'s was at 100 K.", "at_300_k_w_per_m_k": 0.826, "along_x_y_and_z_at_300_k_w_per_m_k": [0.907, 0.746, 0.825], "by_temperature_w_per_m_k": {"100 K": 0.411, "150 K": 0.569, "200 K": 0.681, "250 K": 0.763, "300 K": 0.826, "400 K": 0.914, "500 K": 0.97, "600 K": 1.01}}, "dielectric_response": {"method": "Perturbation theory in r²SCAN+rVV10 by our DFT code, on a shifted 2×2×2 mesh, with the ions' part from the harmonic modes at Γ. One soft mode can dominate that part in a cell.", "known_error": "These weren't themselves checked against measurements. In 356 oxide cells both constants were a median 2% above those of a method in VASP, whose static constant erred by about 25% against measured oxides. That one was 1.6 to 1.8 times too high for five of nine films with much La or Zr, and only 0.4 to 0.6 of the four highest measured constants, those of Nb₂O₅, SrTa₂O₆, LaLuO₃ and a bismuth borate.", "electronic_dielectric_constant": 2.54, "static_dielectric_constant": 5.19, "mean_born_charges_e": {"Al": 2.68, "B": 2.31, "O": -1.72, "Si": 3.34, "Ti": 4.04}}, "run_times": ["r²SCAN+rVV10 relaxation, perturbation theory with a field and Allen–Feldman sums in our DFT code (102 atoms): 535 s on 16 vCPUs (AMD EPYC)."]}